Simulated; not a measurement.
{"formula": "ScZr2P2", "space_group": "P4/mbm", "property": "relaxed structure and formation energy", "method": {"name": "r²SCAN", "program": "dft", "known_error": "On compounds other than oxides and halides in our tests, it missed measured formation enthalpies by 0.06 eV per atom and volumes by 1.6% on average. Its competing phases and elements may have used any of our builds. Put on one zero, their energies agreed within 0.13 meV per atom in nine of ten, but about one magnetic run in fifty ended in another state."}, "notes": ["A learned potential took the relaxation's first steps, and DFT finished it. No distortion of lower symmetry was looked for, except any that an order of spins or orbitals brings, so the crystal may be unstable against one.", "The hull is built from a list of measured and predicted phases of these elements, in the same method. Most of those were relaxed by a learned potential and then loosely by DFT, which in a few left the potential's cell as it was.", "In our tests the cohesive energies of 22 transition metals missed by 0.4 eV per atom on average, and a compound carries its elements' errors in proportion.", "The states at the Fermi level are averaged over about 0.1 eV.", "The formation energy is relative to hcp Sc (ferromagnetic in r²SCAN, unlike the real metal; the moments lower that metal by about 40 meV per Sc atom), ω-Zr (lower in r²SCAN than its usual form) and black P (measured enthalpies usually start from red P or else from white P, which lies higher).", "Our list of phases has no other structure of this formula, so none was compared."], "structure": {"cell": {"a": 7.091, "c": 3.565}, "sites": [["Sc", "2a", 0, 0, 0], ["Zr", "4h", 0.1555, 0.6555, 0.5], ["P", "4g", 0.3565, 0.8565, 0]], "relaxed_in": "r²SCAN", "before_relaxation": {"source": "a calculated one from the Alexandria database", "space_group": "P4/mbm", "cell": {"a": 7.097, "c": 3.561}, "sites": [["Sc", "2a", 0, 0, 0], ["Zr", "4h", 0.1571, 0.6571, 0.5], ["P", "4g", 0.3589, 0.8589, 0]]}}, "values": {"formation_energy_eV_per_atom": -1.346, "energy_above_hull_meV_per_atom": 56, "cohesive_energy_eV_per_atom": 5.78, "band_gap_eV": 0.0, "states_at_fermi_level_per_eV_per_atom": 0.45, "unenhanced_sommerfeld_coefficient_mJ_per_K2_per_mol_of_atoms": 1.06, "density_g_per_cm3": 5.36, "volume_Å3_per_atom": 17.93, "magnetic_order": "none", "dimensions_of_bonding": 3, "is_polar": false, "nearest_neighbours_Å": {"Zr–P": 2.69, "Sc–P": 2.73}, "neighbours": {"Sc": "4 P at 2.73 Å, 8 Zr at 3.22 Å and 2 Sc at 3.57 Å", "Zr": "6 P (2 at 2.69 and 4 at 2.77 Å), 7 Zr (1 at 3.12, 2 at 3.57 and 4 at 3.79 Å) and 4 Sc at 3.22 Å [distorted ZrP₆ trigonal prism]", "P": "6 Zr (2 at 2.69 and 4 at 2.77 Å), 2 Sc at 2.73 Å and 1 P at 2.88 Å"}, "lowest_mixture_of_other_formulas": [{"formula": "Zr14P9", "space_group": "Pnnm", "share_of_atoms": 0.657, "formation_energy_eV_per_atom": -1.367, "structure_is_from": "the Materials Project"}, {"formula": "Sc3P2", "space_group": "Pnma", "share_of_atoms": 0.286, "formation_energy_eV_per_atom": -1.425, "structure_is_from": "the Materials Project"}, {"formula": "ScP", "space_group": "Fm-3m", "share_of_atoms": 0.057, "formation_energy_eV_per_atom": -1.693, "structure_is_from": "the Materials Project"}], "energy_above_that_mixture_meV_per_atom": 56}, "notes_on_the_results": {"notes": ["Through its 4 P, Sc shares edges with 8 Zr, and corners with 4 Sc (Sc–P–Sc 134°) and 8 Zr. Through its 6 P, Zr shares faces with 3 Zr, edges with 4 Sc and 6 Zr, and corners with 4 Sc and 8 Zr (Zr–P–Zr 145°).", "No lower state came from starting with parallel or opposed spins."]}, "run_times": {"relaxation_and_ground_state": ["The learned potential PET-MAD, first guess at the structure, which DFT may not use (10 atoms): 11 s on 4 vCPUs (AMD EPYC).", "r²SCAN single point, 10 runs: from 8 s (10 atoms, 180 k-points, light settings) to 25 s (20 atoms, 96 k-points, spin-polarised, light settings) on 4 vCPUs (AMD EPYC), summing to 2.3 min.", "r²SCAN single point, 2 runs (20 atoms, spin-polarised, light settings): 11 s (96 k-points) and 11 s (90 k-points) on 16 vCPUs (AMD EPYC).", "r²SCAN relaxation (10 atoms, 216 k-points, 5 steps): 19 s on 4 vCPUs (AMD EPYC).", "r²SCAN single point with band energies (10 atoms, 252 k-points, bands at 138 k-points): 8 s on 16 vCPUs (AMD EPYC).", "Together these used 19 vCPU-minutes."]}}